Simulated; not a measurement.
{"series": "Adatoms on Si(111), with one F on each top Si atom", "what_changes": "the adatom", "about": "These values are gathered from the members' own records, and the series may have further members that aren't given here. A pair of members is compared in the methods that have both. The methods disagree on it if two put it in opposite orders, each by more than any stated margin, and it's otherwise too close to tell if one is within that margin. Signs are counted likewise. A percentage is null where the mean size is within the margin. Agreement between methods doesn't show that they're right.", "quantities": [{"quantity": "barrier for hopping, in the easiest direction, in eV", "methods_and_checks": ["Plane-wave PAW in the DFT code. Sites and paths were searched on a learned potential that was corrected to each member's first method, and were converged in every semilocal one, while any hybrid's values are single points. A barrier for hopping is the highest saddle on the lowest route that was found from the adatom's lowest site to a copy of it, less that site's energy. On flat faces, mostly of metals, r²SCAN+rVV10's barriers have a median error of 26% against 87 measurements, which misses our mark of 20%. Only 9 of them weren't on metals."], "members": [{"member": "Na", "note": "Its own record lists a doubt.", "r²SCAN+rVV10": 0.199, "rev-vdW-DF2": 0.18, "PBEsol": 0.185, "HSE06": 0.185}, {"member": "Mg", "note": "Its own record lists a doubt.", "r²SCAN+rVV10": 0.226, "rev-vdW-DF2": 0.207, "PBEsol": 0.445, "HSE06": 0.164}, {"member": "Al", "note": "Its own record lists a doubt.", "r²SCAN+rVV10": 0.032, "rev-vdW-DF2": 0.022, "PBEsol": 0.06, "HSE06": 0.003}, {"member": "V", "note": "Its own record lists a doubt.", "r²SCAN+rVV10": 0.148, "rev-vdW-DF2": 0.11, "PBEsol": 0.149, "HSE06": 0.205}, {"member": "Cr", "note": "Its own record lists a doubt.", "r²SCAN+rVV10": 0.128, "rev-vdW-DF2": 0.148, "PBEsol": 0.103, "HSE06": 0.112}, {"member": "Mn", "note": "Its own record lists a doubt.", "r²SCAN+rVV10": 0.17, "rev-vdW-DF2": 0.165, "PBEsol": 0.183, "HSE06": 0.125}, {"member": "Ni", "note": "Its own record lists a doubt.", "r²SCAN+rVV10": 0.24, "rev-vdW-DF2": 0.179, "PBEsol": 0.146, "HSE06": 0.24}, {"member": "Zn", "r²SCAN+rVV10": 0.014, "rev-vdW-DF2": 0.01, "PBEsol": 0.01, "HSE06": 0.006}, {"member": "Ga", "note": "Its own record lists a doubt.", "r²SCAN+rVV10": 0.105, "rev-vdW-DF2": 0.095, "PBEsol": 0.127, "HSE06": 0.088}, {"member": "Ge", "note": "Its own record lists a doubt, and the adatom is only metastable on the surface. A rearranged structure has an adsorption energy of -2.11 eV in r²SCAN+rVV10.", "r²SCAN+rVV10": 0.176, "rev-vdW-DF2": 0.161, "PBEsol": 0.192, "HSE06": 0.165}, {"member": "Pd", "note": "Its own record lists a doubt, and the adatom is only metastable on the surface.", "r²SCAN+rVV10": 0.285, "rev-vdW-DF2": 0.192, "HSE06": 0.287}, {"member": "Ag", "note": "Its own record lists a doubt.", "r²SCAN+rVV10": 0.159, "rev-vdW-DF2": 0.102, "PBEsol": 0.241, "HSE06": 0.108}, {"member": "In", "note": "Its own record lists a doubt.", "r²SCAN+rVV10": 0.115, "rev-vdW-DF2": 0.096, "PBEsol": 0.121, "HSE06": 0.087}, {"member": "Sb", "note": "Its own record lists a doubt, and the adatom is only metastable on the surface. A rearranged structure has an adsorption energy of -0.87 eV in r²SCAN+rVV10.", "r²SCAN+rVV10": 0.011, "rev-vdW-DF2": 0.012, "PBEsol": 0.007}, {"member": "Ir", "note": "Its own record lists a doubt.", "r²SCAN+rVV10": 0.538, "rev-vdW-DF2": 0.467, "PBEsol": 0.329, "HSE06": 0.594}, {"member": "Pt", "note": "Its own record lists a doubt, and the adatom is only metastable on the surface.", "r²SCAN+rVV10": 0.546, "rev-vdW-DF2": 0.42, "PBEsol": 0.318, "HSE06": 0.536}, {"member": "Bi", "note": "Its own record lists a doubt, and the adatom is only metastable on the surface. A rearranged structure has an adsorption energy of -0.56 eV in r²SCAN+rVV10.", "r²SCAN+rVV10": 0.01, "rev-vdW-DF2": 0.013, "PBEsol": 0.004, "HSE06": 0.001}], "agreement": {"margin": 0.02, "all methods": {"on_each_member's_sign": {"agree": 13, "disagree": 0, "too_close_to_tell": 4}, "on_each_pair's_order": {"agree": 93, "disagree": 18, "too_close_to_tell": 25}}, "rev-vdW-DF2 against r²SCAN+rVV10": {"on_each_member's_sign": {"agree": 14, "disagree": 0, "too_close_to_tell": 3}, "on_each_pair's_order": {"agree": 106, "disagree": 1, "too_close_to_tell": 29}, "mean_difference": -0.0308, "mean_absolute_difference_as_percent_of_the_mean_size": 18.4, "mean_absolute_difference_in_changes_between_members_as_percent_of_their_mean_size": 25.0}, "PBEsol against r²SCAN+rVV10": {"on_each_member's_sign": {"agree": 13, "disagree": 0, "too_close_to_tell": 3}, "on_each_pair's_order": {"agree": 95, "disagree": 8, "too_close_to_tell": 17}, "mean_difference": -0.0123, "mean_absolute_difference_as_percent_of_the_mean_size": 34.5, "mean_absolute_difference_in_changes_between_members_as_percent_of_their_mean_size": 62.3}, "HSE06 against r²SCAN+rVV10": {"on_each_member's_sign": {"agree": 13, "disagree": 0, "too_close_to_tell": 3}, "on_each_pair's_order": {"agree": 98, "disagree": 4, "too_close_to_tell": 18}, "mean_difference": -0.0116, "mean_absolute_difference_as_percent_of_the_mean_size": 13.4, "mean_absolute_difference_in_changes_between_members_as_percent_of_their_mean_size": 20.7}}}, {"quantity": "adsorption energy, in eV", "methods_and_checks": ["Plane-wave PAW in the DFT code. Sites and paths were searched on a learned potential that was corrected to each member's first method, and were converged in every semilocal one, while any hybrid's values are single points. An adsorption energy is from the clean slab and the free atom, and is negative where the atom binds. Against 26 measured adsorption energies of metal atoms, nearly all on metals, r²SCAN+rVV10's median error is 26% (0.53 eV; always guessing the measured median gives 15%), and it binds too strongly in 21. That misses our mark of 10%."], "members": [{"member": "Na", "note": "Its own record lists a doubt.", "r²SCAN+rVV10": -2.417, "rev-vdW-DF2": -2.274, "PBEsol": -2.434, "HSE06+D3(BJ)": -2.413}, {"member": "Mg", "note": "Its own record lists a doubt.", "r²SCAN+rVV10": -0.949, "rev-vdW-DF2": -0.743, "PBEsol": -1.119, "HSE06+D3(BJ)": -0.726}, {"member": "Al", "note": "Its own record lists a doubt.", "r²SCAN+rVV10": -1.55, "rev-vdW-DF2": -1.783, "PBEsol": -1.947, "HSE06+D3(BJ)": -1.644}, {"member": "Si", "note": "Its own record lists a doubt, and the adatom is only metastable on the surface. A rearranged structure has an adsorption energy of -2.91 eV in r²SCAN+rVV10.", "r²SCAN+rVV10": -1.336, "rev-vdW-DF2": -1.461, "PBEsol": -1.9, "HSE06+D3(BJ)": -1.289}, {"member": "Ti", "note": "Its own record lists a doubt, and the adatom is only metastable on the surface. A rearranged structure has an adsorption energy of -3.94 eV in r²SCAN+rVV10.", "r²SCAN+rVV10": -2.709, "rev-vdW-DF2": -2.877, "PBEsol": -3.556, "HSE06+D3(BJ)": -2.746}, {"member": "V", "note": "Its own record lists a doubt.", "r²SCAN+rVV10": -2.209, "rev-vdW-DF2": -2.237, "PBEsol": -2.667, "HSE06+D3(BJ)": -2.09}, {"member": "Cr", "note": "Its own record lists a doubt.", "r²SCAN+rVV10": -1.285, "rev-vdW-DF2": -1.268, "PBEsol": -1.576, "HSE06+D3(BJ)": -1.282}, {"member": "Mn", "note": "Its own record lists a doubt.", "r²SCAN+rVV10": -1.063, "rev-vdW-DF2": -0.797, "PBEsol": -1.35, "HSE06+D3(BJ)": -0.795}, {"member": "Fe", "note": "Its own record lists a doubt, and the adatom is only metastable on the surface. A rearranged structure has an adsorption energy of -3.12 eV in r²SCAN+rVV10.", "r²SCAN+rVV10": -2.844, "rev-vdW-DF2": -3.036, "PBEsol": -3.991, "HSE06+D3(BJ)": -1.59}, {"member": "Co", "note": "Its own record lists a doubt, and the adatom is only metastable on the surface.", "r²SCAN+rVV10": -3.278, "rev-vdW-DF2": -3.785, "PBEsol": -4.791, "HSE06+D3(BJ)": -1.99}, {"member": "Ni", "note": "Its own record lists a doubt.", "r²SCAN+rVV10": -4.084, "rev-vdW-DF2": -4.086, "PBEsol": -4.99, "HSE06+D3(BJ)": -3.167}, {"member": "Cu", "note": "Its own record lists a doubt, and the adatom is only metastable on the surface. A rearranged structure has an adsorption energy of -2.23 eV in r²SCAN+rVV10.", "r²SCAN+rVV10": -1.195, "rev-vdW-DF2": -1.537, "PBEsol": -1.318, "HSE06+D3(BJ)": -0.841}, {"member": "Zn", "r²SCAN+rVV10": -0.091, "rev-vdW-DF2": -0.099, "PBEsol": -0.032, "HSE06+D3(BJ)": -0.189}, {"member": "Ga", "note": "Its own record lists a doubt.", "r²SCAN+rVV10": -1.492, "rev-vdW-DF2": -1.653, "PBEsol": -1.798, "HSE06+D3(BJ)": -1.584}, {"member": "Ge", "note": "Its own record lists a doubt, and the adatom is only metastable on the surface. A rearranged structure has an adsorption energy of -2.11 eV in r²SCAN+rVV10.", "r²SCAN+rVV10": -0.89, "rev-vdW-DF2": -0.963, "PBEsol": -1.212, "HSE06+D3(BJ)": -0.909}, {"member": "Zr", "note": "Its own record lists a doubt, and the adatom is only metastable on the surface. A rearranged structure has an adsorption energy of -6.63 eV in r²SCAN+rVV10.", "r²SCAN+rVV10": -2.967, "rev-vdW-DF2": -3.182, "PBEsol": -4.024, "HSE06+D3(BJ)": -3.101}, {"member": "Nb", "note": "Its own record lists a doubt, and the adatom is only metastable on the surface. A rearranged structure has an adsorption energy of -4.75 eV in r²SCAN+rVV10.", "r²SCAN+rVV10": -3.229, "rev-vdW-DF2": -3.795, "PBEsol": -4.365, "HSE06+D3(BJ)": -3.16}, {"member": "Mo", "note": "Its own record lists a doubt, and the adatom is only metastable on the surface. A rearranged structure has an adsorption energy of -3.71 eV in r²SCAN+rVV10.", "r²SCAN+rVV10": -1.986, "rev-vdW-DF2": -2.89, "PBEsol": -3.475, "HSE06+D3(BJ)": -1.937}, {"member": "Ru", "note": "Its own record lists a doubt, and the adatom is only metastable on the surface. A rearranged structure has an adsorption energy of -5.00 eV in r²SCAN+rVV10.", "r²SCAN+rVV10": -4.575, "rev-vdW-DF2": -5.031, "PBEsol": -5.995, "HSE06+D3(BJ)": -3.803}, {"member": "Rh", "note": "Its own record lists a doubt, and the adatom is only metastable on the surface.", "r²SCAN+rVV10": -4.877, "rev-vdW-DF2": -5.074, "PBEsol": -6.067, "HSE06+D3(BJ)": -4.333}, {"member": "Pd", "note": "Its own record lists a doubt, and the adatom is only metastable on the surface.", "r²SCAN+rVV10": -3.637, "rev-vdW-DF2": -3.092, "PBEsol": -3.91, "HSE06+D3(BJ)": -3.087}, {"member": "Ag", "note": "Its own record lists a doubt.", "r²SCAN+rVV10": -0.741, "rev-vdW-DF2": -0.484, "PBEsol": -0.86, "HSE06+D3(BJ)": -0.524}, {"member": "In", "note": "Its own record lists a doubt.", "r²SCAN+rVV10": -1.673, "rev-vdW-DF2": -1.75, "PBEsol": -1.842, "HSE06+D3(BJ)": -1.73}, {"member": "Sn", "note": "Its own record lists a doubt, and the adatom is only metastable on the surface. A rearranged structure has an adsorption energy of -1.85 eV in r²SCAN+rVV10.", "r²SCAN+rVV10": -0.984, "PBEsol": -1.295, "HSE06+D3(BJ)": -1.018}, {"member": "Sb", "note": "Its own record lists a doubt, and the adatom is only metastable on the surface. A rearranged structure has an adsorption energy of -0.87 eV in r²SCAN+rVV10.", "r²SCAN+rVV10": -0.118, "rev-vdW-DF2": -0.155, "PBEsol": -0.038, "HSE06+D3(BJ)": -0.185}, {"member": "Hf", "note": "Its own record lists a doubt, and the adatom is only metastable on the surface. A rearranged structure has an adsorption energy of -7.31 eV in r²SCAN+rVV10.", "r²SCAN+rVV10": -2.616, "HSE06+D3(BJ)": -2.391}, {"member": "Ta", "note": "Its own record lists a doubt, and the adatom is only metastable on the surface. A rearranged structure has an adsorption energy of -6.15 eV in r²SCAN+rVV10.", "r²SCAN+rVV10": -3.5, "HSE06+D3(BJ)": -3.252}, {"member": "W", "note": "Its own record lists a doubt, and the adatom is only metastable on the surface. A rearranged structure has an adsorption energy of -3.95 eV in r²SCAN+rVV10.", "r²SCAN+rVV10": -3.43, "rev-vdW-DF2": -4.118, "PBEsol": -4.679, "HSE06+D3(BJ)": -3.253}, {"member": "Re", "note": "Its own record lists a doubt, and the adatom is only metastable on the surface. A rearranged structure has an adsorption energy of -4.80 eV in r²SCAN+rVV10.", "r²SCAN+rVV10": -3.805, "rev-vdW-DF2": -4.079, "PBEsol": -5.041, "HSE06+D3(BJ)": -3.166}, {"member": "Os", "note": "Its own record lists a doubt, and the adatom is only metastable on the surface. A rearranged structure has an adsorption energy of -6.58 eV in r²SCAN+rVV10.", "r²SCAN+rVV10": -5.399, "rev-vdW-DF2": -5.628, "HSE06+D3(BJ)": -4.785}, {"member": "Ir", "note": "Its own record lists a doubt.", "r²SCAN+rVV10": -5.928, "rev-vdW-DF2": -5.971, "PBEsol": -7.016, "HSE06+D3(BJ)": -5.528}, {"member": "Pt", "note": "Its own record lists a doubt, and the adatom is only metastable on the surface.", "r²SCAN+rVV10": -5.064, "rev-vdW-DF2": -4.677, "PBEsol": -5.603, "HSE06+D3(BJ)": -4.704}, {"member": "Au", "note": "Its own record lists a doubt, and the adatom is only metastable on the surface. A rearranged structure has an adsorption energy of -1.40 eV in r²SCAN+rVV10.", "r²SCAN+rVV10": -1.095, "rev-vdW-DF2": -0.95, "PBEsol": -1.465, "HSE06+D3(BJ)": -0.639}, {"member": "Pb", "note": "Its own record lists a doubt, and the adatom is only metastable on the surface.", "r²SCAN+rVV10": -1.048, "rev-vdW-DF2": -1.234, "PBEsol": -1.342, "HSE06+D3(BJ)": -1.123}, {"member": "Bi", "note": "Its own record lists a doubt, and the adatom is only metastable on the surface. A rearranged structure has an adsorption energy of -0.56 eV in r²SCAN+rVV10.", "r²SCAN+rVV10": -0.141, "rev-vdW-DF2": -0.191, "PBEsol": -0.061, "HSE06+D3(BJ)": -0.218}], "agreement": {"margin": 0.02, "all methods": {"on_each_member's_sign": {"agree": 35, "disagree": 0}, "on_each_pair's_order": {"agree": 538, "disagree": 49, "too_close_to_tell": 8}}, "HSE06+D3(BJ) against r²SCAN+rVV10": {"on_each_member's_sign": {"agree": 35, "disagree": 0}, "on_each_pair's_order": {"agree": 554, "disagree": 32, "too_close_to_tell": 9}, "mean_difference": 0.258, "mean_absolute_difference_as_percent_of_the_mean_size": 12.6, "mean_absolute_difference_in_changes_between_members_as_percent_of_their_mean_size": 21.9}, "rev-vdW-DF2 against r²SCAN+rVV10": {"on_each_member's_sign": {"agree": 32, "disagree": 0}, "on_each_pair's_order": {"agree": 475, "disagree": 16, "too_close_to_tell": 5}, "mean_difference": -0.119, "mean_absolute_difference_as_percent_of_the_mean_size": 10.0, "mean_absolute_difference_in_changes_between_members_as_percent_of_their_mean_size": 17.8}, "PBEsol against r²SCAN+rVV10": {"on_each_member's_sign": {"agree": 32, "disagree": 0}, "on_each_pair's_order": {"agree": 475, "disagree": 19, "too_close_to_tell": 2}, "mean_difference": -0.596, "mean_absolute_difference_as_percent_of_the_mean_size": 26.8, "mean_absolute_difference_in_changes_between_members_as_percent_of_their_mean_size": 32.4}}}]}